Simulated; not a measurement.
{"series": "Capture at the (+3/+2) level of defects on a site of Y in bixbyite Y₂O₃", "what_changes": "the atom that is put in", "about": "These values are gathered from the members' own records, and the series may have further members that aren't given here. A pair of members is compared in the methods that have both. The methods disagree on it if two put it in opposite orders, each by more than any stated margin, and it's otherwise too close to tell if one is within that margin. Signs are counted likewise. A percentage is null where the mean size is within the margin. Agreement between methods doesn't show that they're right.", "quantities": [{"quantity": "the level above the valence band, in eV", "methods_and_checks": ["DFT, in supercells of 120 to 224 sites, with the screened hybrid HSE06, r²SCAN with 1/ε∞ of exact exchange (DD-r²SCAN), the middle-range hybrid HISS and plain r²SCAN. Each has its own band edges and its own curves, along the line between the two charges' minima. A small v is a vacancy. HSE06's levels passed their lab check, missing 55 measured ones, mostly in Si, Ge and GaN, by 0.13 eV on average (10% of the gap), while HISS's and r²SCAN's failed it. HSE06's differences within a host missed by 0.14 eV, nearly their own mean size, its only three in oxides were about 0.4 eV too shallow, and no gate oxide or silicon nitride was checked."], "members": [{"member": "V_Y", "note": "It lies on site 2 of Y's 2 kinds (6 O at a mean 2.28 Å in the crystal). Its own record has further notes. It's outside the gap in r²SCAN.", "HSE06": 0.29, "DD-r²SCAN": 1.04, "HISS": 0.82, "r²SCAN": -0.39}, {"member": "Co_Y", "note": "It lies on site 2 of Y's 2 kinds (6 O at a mean 2.28 Å in the crystal). Its own record has further notes. It's outside the gap in r²SCAN. The search for starts, in HSE06 or r²SCAN, met a state well under its own lowest Co_Y(+3), at this charge or another, in which the host had rearranged further or another defect had formed. That state wasn't taken as a start. The search for starts, in HSE06 or r²SCAN, met a state well under its own lowest Co_Y(+2), at this charge or another, in which the host had rearranged further or another defect had formed. That state wasn't taken as a start.", "HSE06": 0.29, "DD-r²SCAN": 1.04, "HISS": 0.83, "r²SCAN": -0.39}], "agreement": {"margin": 0.03, "all methods": {"on_each_member's_sign": {"agree": 0, "disagree": 2}, "on_each_pair's_order": {"agree": 0, "disagree": 0, "too_close_to_tell": 1}}, "DD-r²SCAN against HSE06": {"on_each_member's_sign": {"agree": 2, "disagree": 0}, "on_each_pair's_order": {"agree": 0, "disagree": 0, "too_close_to_tell": 1}, "mean_difference": 0.75, "mean_absolute_difference_as_percent_of_the_mean_size": 258.6, "mean_absolute_difference_in_changes_between_members_as_percent_of_their_mean_size": null}, "HISS against HSE06": {"on_each_member's_sign": {"agree": 2, "disagree": 0}, "on_each_pair's_order": {"agree": 0, "disagree": 0, "too_close_to_tell": 1}, "mean_difference": 0.535, "mean_absolute_difference_as_percent_of_the_mean_size": 184.5, "mean_absolute_difference_in_changes_between_members_as_percent_of_their_mean_size": null}, "r²SCAN against HSE06": {"on_each_member's_sign": {"agree": 0, "disagree": 2}, "on_each_pair's_order": {"agree": 0, "disagree": 0, "too_close_to_tell": 1}, "mean_difference": -0.68, "mean_absolute_difference_as_percent_of_the_mean_size": 234.5, "mean_absolute_difference_in_changes_between_members_as_percent_of_their_mean_size": null}}}, {"quantity": "the mean of the two charges' relaxation energies, in eV", "methods_and_checks": ["DFT, in supercells of 120 to 224 sites, with the screened hybrid HSE06, r²SCAN with 1/ε∞ of exact exchange (DD-r²SCAN), the middle-range hybrid HISS and plain r²SCAN. Each has its own band edges and its own curves, along the line between the two charges' minima. A small v is a vacancy. These missed their lab check: 20 in HSE06, mostly in GaN, were too large by 0.17 eV on average (53% of their mean), as an offset and not a factor, though changes within a host were good to 28%."], "members": [{"member": "V_Y", "note": "It lies on site 2 of Y's 2 kinds (6 O at a mean 2.28 Å in the crystal). Its own record has further notes. HSE06's and r²SCAN's rest on an extended curve.", "HSE06": 1.25, "DD-r²SCAN": 1.39, "HISS": 1.44}, {"member": "Co_Y", "note": "It lies on site 2 of Y's 2 kinds (6 O at a mean 2.28 Å in the crystal). Its own record has further notes. HSE06's and r²SCAN's rest on an extended curve. In HSE06, DD-r²SCAN, HISS and r²SCAN Co_Y(+2) changes its electronic state on the way to the conduction band, probably as its remaining hole hops to the carrier's atom.", "HSE06": 1.16, "DD-r²SCAN": 1.35, "HISS": 1.39}]}, {"quantity": "the classical barrier to capturing a hole, in eV, where the level is in the gap and the curves give one under 2.5", "methods_and_checks": ["DFT, in supercells of 120 to 224 sites, with the screened hybrid HSE06, r²SCAN with 1/ε∞ of exact exchange (DD-r²SCAN), the middle-range hybrid HISS and plain r²SCAN. Each has its own band edges and its own curves, along the line between the two charges' minima. A small v is a vacancy. These missed their lab check: half of 16 in HSE06 were 0.12 to 2.3 eV where the measured activation energy is under 0.09, so a high one doesn't show that the real capture is slow."], "members": [{"member": "V_Y", "note": "It lies on site 2 of Y's 2 kinds (6 O at a mean 2.28 Å in the crystal). Its own record has further notes.", "DD-r²SCAN": 0.02, "HISS": 0.07}, {"member": "Co_Y", "note": "It lies on site 2 of Y's 2 kinds (6 O at a mean 2.28 Å in the crystal). Its own record has further notes.", "DD-r²SCAN": 0.02, "HISS": 0.06}]}]}